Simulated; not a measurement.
{"formula": "SrGa2Se4", "space_group": "Cccm", "property": "phonon spectrum", "method": {"name": "harmonic phonons by finite displacements in r²SCAN+rVV10", "program": "The DFT code for the forces and phonopy 4.13 for the interpolation, with our own scripts for the force constants and sums", "known_error": "In our tests of r²SCAN on insulators without moments, the highest optical frequency at Γ, without any longitudinal shift, was typically 1.3% from the measured one (91 crystals) and the entropy at 298 K 1.2% (62), with nine in ten within about 6 and 4%, but one soft polar mode was 30% too low."}, "notes": ["The force constants are from frozen waves at 6 distinct wavevectors, on a superlattice that is at least 12 Å across.", "The LO–TO splitting is from Born charges and ε∞ found by perturbation theory with r²SCAN.", "The sums over the modes are given whether or not the crystal survives to each temperature, and leave out anharmonicity and thermal expansion.", "An instability between the calculated wavevectors could be missed, as could a weak one to a uniform strain.", "The Debye temperature is that of a Debye spectrum with the same mean frequency, and can lie far from the usual one, which rests on the sound waves.", "The dispersion's lines are in the reciprocal axes of the conventional cell, and run from Γ up to the wave that doubles the primitive cell. A point with * is interpolated, which is least sure for the lowest branches, and can make a real mode imaginary. At ζ = 0 the longitudinal modes have their shift for that direction.", "Wavevectors q are in the reciprocal axes of the conventional cell. After ≡ comes the shortest equivalent one.", "The remaining notes are on the crystal's structure and ground state.", "The gap in r²SCAN+rVV10 is typically 20 to 30% too narrow, by our tests."], "caution": "The crystal's structure or ground state is in some doubt; see the notes after the results.", "values": {"has_imaginary_modes": false, "highest_frequency_cm-1": 294, "optical_frequencies_at_gamma_cm-1": [47, 50, 52, 62, 71, 74, 75, 87, 90, 94, 95, 96, 102, 113, 118, 124, 128, 131, 135, 138, 145, 154, 155, 174, 180, 201, 201, 205, 211, 214, 214, 215, 217, 250, 255, 255, 273, 293, 294], "frequencies_at_zone_boundary_cm-1": {"q = (0, 0, 1/2)": [27, 27, 30, 30, 50, 50, 62, 62, 76, 76, 88, 88, 92, 92, 105, 105, 108, 108, 125, 125, 136, 136, 151, 151, 156, 156, 177, 177, 201, 201, 208, 208, 215, 215, 216, 216, 255, 255, 274, 274, 293, 293], "q = (1/2, 1/2, 0)": [42, 48, 52, 64, 69, 69, 72, 72, 73, 88, 91, 95, 95, 100, 101, 102, 108, 108, 110, 123, 125, 126, 135, 137, 141, 146, 192, 195, 195, 197, 206, 209, 209, 214, 244, 250, 260, 260, 268, 274, 279, 289], "q = (1/2, 1/2, 1/2)": [44, 54, 57, 59, 67, 68, 71, 73, 82, 82, 87, 92, 96, 99, 102, 105, 106, 106, 113, 120, 123, 131, 136, 136, 140, 146, 192, 194, 195, 196, 206, 210, 210, 214, 243, 249, 259, 259, 270, 277, 277, 286], "q = (1, 0, 0) ≡ (0, 1, 0)": [49, 49, 62, 63, 64, 65, 70, 72, 74, 74, 75, 87, 88, 99, 109, 110, 113, 122, 123, 123, 125, 129, 133, 142, 154, 157, 181, 183, 201, 202, 205, 210, 210, 211, 220, 221, 251, 273, 275, 276, 294, 294], "q = (1, 0, 1/2) ≡ (0, 1, 1/2)": [55, 55, 59, 59, 59, 59, 72, 72, 76, 76, 87, 87, 89, 89, 111, 111, 113, 113, 121, 121, 129, 129, 138, 138, 156, 156, 182, 182, 202, 202, 208, 208, 209, 209, 221, 221, 264, 264, 275, 275, 294, 294]}, "dispersion_cm-1": {"(ζ, 0, 0)": {"ζ = 0": [0, 0, 0, 47, 50, 52, 62, 71, 74, 78, 87, 90, 94, 95, 96, 102, 113, 118, 124, 128, 132, 135, 138, 145, 154, 155, 174, 180, 201, 201, 205, 211, 214, 215, 217, 239, 250, 255, 273, 282, 293, 294], "ζ = 1/2*": [46, 53, 55, 56, 62, 70, 71, 75, 80, 85, 90, 91, 94, 98, 99, 103, 107, 112, 114, 119, 127, 130, 132, 134, 142, 146, 193, 195, 195, 197, 209, 209, 209, 211, 245, 247, 259, 261, 270, 271, 281, 289], "ζ = 1": [49, 49, 62, 63, 64, 65, 70, 72, 74, 74, 75, 87, 88, 99, 109, 110, 113, 122, 123, 123, 125, 129, 133, 142, 154, 157, 181, 183, 201, 202, 205, 210, 210, 211, 220, 221, 251, 273, 275, 276, 294, 294]}, "(0, ζ, 0)": {"ζ = 0": [0, 0, 0, 47, 50, 52, 62, 71, 74, 75, 87, 90, 95, 96, 99, 102, 113, 118, 124, 128, 131, 138, 145, 149, 154, 155, 174, 182, 201, 201, 205, 211, 214, 214, 217, 220, 250, 255, 273, 276, 293, 294], "ζ = 1/2*": [28, 32, 49, 58, 58, 59, 59, 75, 76, 76, 82, 88, 92, 97, 102, 104, 113, 114, 121, 124, 130, 137, 142, 144, 155, 156, 177, 182, 202, 202, 205, 212, 212, 213, 218, 221, 251, 266, 273, 276, 294, 294], "ζ = 1": [49, 49, 62, 63, 64, 65, 70, 72, 74, 74, 75, 87, 88, 99, 109, 110, 113, 122, 123, 123, 125, 129, 133, 142, 154, 157, 181, 183, 201, 202, 205, 210, 210, 211, 220, 221, 251, 273, 275, 276, 294, 294]}, "(0, 0, ζ)": {"ζ = 0": [0, 0, 0, 47, 50, 52, 62, 71, 74, 75, 87, 90, 94, 95, 99, 102, 113, 118, 124, 128, 131, 135, 138, 154, 155, 163, 174, 180, 201, 201, 205, 211, 214, 214, 215, 217, 255, 255, 273, 274, 293, 294], "ζ = 1/4*": [14, 15, 27, 40, 42, 57, 65, 65, 73, 75, 88, 91, 91, 94, 100, 103, 112, 113, 120, 129, 135, 137, 140, 155, 156, 160, 175, 179, 201, 201, 206, 210, 214, 215, 215, 217, 255, 255, 273, 274, 293, 294], "ζ = 1/2": [27, 27, 30, 30, 50, 50, 62, 62, 76, 76, 88, 88, 92, 92, 105, 105, 108, 108, 125, 125, 136, 136, 151, 151, 156, 156, 177, 177, 201, 201, 208, 208, 215, 215, 216, 216, 255, 255, 274, 274, 293, 293]}}, "density_of_states": {"bin_width_cm-1": 20, "percent_of_modes": [0, 2, 8, 13, 12, 9, 12, 6, 0, 7, 12, 3, 5, 7, 5]}, "mean_frequency_cm-1": 148, "mean_frequency_by_element_cm-1": {"Sr": 99, "Ga": 179, "Se": 144}, "debye_temperature_of_the_mean_frequency_K": 283, "widest_gap_cm-1": 11, "branch_groups": [{"branches": 26, "range_cm-1": [0, 163], "kinetic_energy_percent": {"Se": 58, "Sr": 23, "Ga": 19}}, {"branches": 16, "range_cm-1": [174, 294], "kinetic_energy_percent": {"Se": 56, "Ga": 43}}], "zero_point_energy_meV_per_atom": 27.5, "vibrational_free_energy_meV_per_atom": {"50 K": 27, "100 K": 21, "200 K": -1, "298 K": -35, "600 K": -182, "1000 K": -437}, "vibrational_entropy_J_per_K_mol_atoms": {"50 K": 5.3, "100 K": 14.5, "200 K": 28.4, "298 K": 37.6, "600 K": 54.6, "1000 K": 67.2}, "isochoric_heat_capacity_J_per_K_mol_atoms": {"50 K": 9.3, "100 K": 17.2, "200 K": 22.3, "298 K": 23.7, "600 K": 24.6, "1000 K": 24.8}, "isochoric_specific_heat_at_298_K_J_per_g_K": 0.305, "mean_on_site_force_constant_N_per_m": {"Sr": 57, "Ga": 162, "Se": 118}, "rms_displacement_along_one_axis_at_298_K_Å": {"Sr": 0.118, "Ga": 0.105, "Se": 0.105}, "rms_displacement_along_one_axis_at_0_K_Å": {"Sr": 0.048, "Ga": 0.044, "Se": 0.044}, "rms_displacement_by_axis_at_298_K_Å": {"Sr": {"a": 0.135, "b": 0.109, "c": 0.108}, "Ga": {"a": 0.086, "b": 0.112, "c": 0.114}, "Se": {"a": 0.101, "b": 0.109, "c": 0.107}}}, "structure": {"cell": {"a": 6.26, "b": 10.871, "c": 10.921}, "sites": [["Sr", "4a", 0, 0, 0.25], ["Ga", "8l", 0.0013, 0.2605, 0], ["Se", "8k", 0.25, 0.25, 0.1693], ["Se", "8l", 0.2352, 0.9189, 0]], "relaxed_in": "r²SCAN+rVV10", "starting_structure": "a calculated one from the Materials Project"}, "ground_state": {"method": "r²SCAN+rVV10", "program": "dft", "energy_above_hull_meV_per_atom": 5, "magnetic_order": "none"}, "notes_on_the_results": {"notes": ["The optical frequencies at Γ are without the shift of the longitudinal modes, which takes none above the highest.", "The zone's boundary is listed only where a wave doubles the cell. The softest mode there has 60% of its kinetic energy on Se, 26% on Ga and 14% on Sr, and moves the atoms mostly along b.", "The remaining notes are on the crystal's structure and ground state.", "The crystal lies 5 meV per atom above another structure of this formula, one from OQMD in space group Fddd."]}, "run_times": {"this_property": ["r²SCAN+rVV10 single point, 58 runs: from 14 s (14 atoms, 64 k-points) to 48 s (28 atoms, 32 k-points) on 16 vCPUs (AMD EPYC), summing to 31 min.", "r²SCAN DFPT permittivity and Born charges with their ground state (14 atoms, 48 k-points, further k-points of its own for the field's response): 44 s on 16 vCPUs (AMD EPYC).", "phonopy, phonon spectrum and thermal properties from given force constants (14 atoms): 3 s on 4 vCPUs (AMD EPYC).", "phonopy, phonon density of states from given force constants (14 atoms): 2 s on 4 vCPUs (AMD EPYC).", "phonopy, phonon dispersion from given force constants (14 atoms): 2 s on 4 vCPUs (AMD EPYC).", "Together these used 8.5 vCPU-hours."]}}